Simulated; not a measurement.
{"formula": "NiPt3Ge4", "space_group": "Pm", "property": "relaxed structure and formation energy", "method": {"name": "r²SCAN", "program": "our DFT code", "known_error": "On alloys and other crystals with few anions or none in our tests, it missed measured formation enthalpies by 0.05 eV per atom and volumes by 1.5% on average. Its competing phases and elements may have used any of our builds. Put on one zero, their energies agreed within 0.13 meV per atom in nine of ten, but about one magnetic run in fifty ended in another state."}, "notes": ["A learned potential took the relaxation's first steps, and DFT finished it. No distortion of lower symmetry was looked for, except any that an order of spins or orbitals brings, so the crystal may be unstable against one.", "The values with spin–orbit coupling rest on a further run, with no atom moved. All the others leave it out. In our tests on six compounds, our DFT code and VASP differed by 0.01 eV per atom on average in the coupling's effect on the formation energy.", "The hull is built from a list of measured and predicted phases of these elements, in the same method. Most of those were relaxed by a learned potential and then loosely by DFT, which in a few left the potential's cell as it was.", "In our tests the cohesive energies of 22 transition metals missed by 0.4 eV per atom on average, and a compound carries its elements' errors in proportion.", "The states at the Fermi level are averaged over about 0.1 eV.", "A label such as Pt1 counts that element's sites, in the structure's order.", "The formation energy is relative to ferromagnetic fcc Ni, fcc Pt and diamond Ge.", "Our list of phases has no other structure of this formula, so none was compared."], "values": {"formation_energy_eV_per_atom": -0.418, "energy_above_hull_meV_per_atom": 5, "cohesive_energy_eV_per_atom": 5.07, "band_gap_eV": 0.0, "states_at_fermi_level_per_eV_per_atom": 0.29, "unenhanced_sommerfeld_coefficient_mJ_per_K2_per_mol_of_atoms": 0.69, "density_g_per_cm3": 12.37, "volume_Å3_per_atom": 15.68, "magnetic_order": "none", "formation_energy_with_spin_orbit_eV_per_atom": -0.396, "band_gap_with_spin_orbit_eV": 0.0, "states_at_fermi_level_with_spin_orbit_per_eV_per_atom": 0.3, "dimensions_of_bonding": 3, "is_polar": true, "nearest_neighbours_Å": {"Ni–Ge": 2.41, "Pt–Ge": 2.41}, "neighbours": {"Ni": "6 Ge at 2.41 to 2.57 Å and 4 Pt (1 at 2.87, 1 at 2.89 and 2 at 2.98 Å)", "Pt1 and Pt2": "6 Ge at 2.41 to 2.70 Å, 2 Ni at 2.87 to 2.98 Å and 2 Pt at 2.89 to 3.01 Å", "Pt3": "6 Ge at 2.51 to 2.71 Å and 4 Pt (1 at 2.89, 1 at 2.93 and 2 at 3.01 Å)", "Ge1": "1 Ni at 2.41 Å and 5 Pt (2 at 2.54, 1 at 2.55 and 2 at 2.60 Å)", "Ge2": "5 Pt (1 at 2.48, 2 at 2.54 and 2 at 2.68 Å), 1 Ni at 2.51 Å and 2 Ge at 2.92 Å", "Ge3": "2 Ni at 2.43 Å, 4 Pt (1 at 2.51, 2 at 2.64 and 1 at 2.70 Å) and 2 Ge at 2.92 Å", "Ge4": "4 Pt (1 at 2.41, 2 at 2.49 and 1 at 2.71 Å) and 2 Ni at 2.57 Å"}, "shortest_distances_of_other_pairs_Å": {"Ni–Ni": 3.66}, "lowest_mixture_of_other_formulas": [{"formula": "PtGe", "space_group": "Pnma", "share_of_atoms": 0.5, "formation_energy_eV_per_atom": -0.471, "structure_is_from": "the Materials Project"}, {"formula": "NiPtGe2", "space_group": "P2_1/m", "share_of_atoms": 0.5, "formation_energy_eV_per_atom": -0.377, "structure_is_from": "OQMD"}], "energy_above_that_mixture_meV_per_atom": 5}, "structure": {"cell": {"a": 5.622, "b": 3.661, "c": 6.094, "beta": 90.05}, "sites": [["Ni", "1a", 0, 0, 0], ["Pt", "1a", 0.4977, 0, 0.1017], ["Pt", "1b", -0.0004, 0.5, 0.615], ["Pt", "1b", 0.4962, 0.5, 0.493], ["Ge", "1a", 0.3063, 0, 0.7225], ["Ge", "1a", 0.8208, 0, 0.378], ["Ge", "1b", 0.1785, 0.5, 0.2031], ["Ge", "1b", 0.6991, 0.5, 0.8968]], "relaxed_in": "r²SCAN", "before_relaxation": {"source": "a calculated one from the Open Quantum Materials Database", "space_group": "Pm", "cell": {"a": 5.739, "b": 3.61, "c": 6.187, "beta": 90.15}, "sites": [["Ni", "1a", 0, 0, 0], ["Pt", "1a", 0.4995, 0, 0.1044], ["Pt", "1b", 0.0049, 0.5, 0.6182], ["Pt", "1b", 0.5014, 0.5, 0.4946], ["Ge", "1a", 0.3086, 0, 0.7264], ["Ge", "1a", 0.8254, 0, 0.3762], ["Ge", "1b", 0.1832, 0.5, 0.2055], ["Ge", "1b", 0.7036, 0.5, 0.895]]}}, "notes_on_the_results": {"notes": ["The relaxed crystal is itself among the listed phases, one from OQMD.", "No lower state came from starting with parallel or opposed spins.", "Its electrons could fill whole bands, but these overlap the next by at least 1.73 eV."]}, "run_times": {"relaxation_and_ground_state": ["The learned potential PET-OMat, first guess at the structure, which DFT may not use (8 atoms): 11 s on 4 vCPUs (AMD EPYC).", "Our DFT code, r²SCAN single point, 7 runs (8 atoms): from 14 s (240 k-points, light settings) to 38 s (240 k-points, spin-polarised, light settings) on 4 vCPUs (AMD EPYC), summing to 2.6 min.", "Our DFT code, r²SCAN single point, 6 runs: from 17 s (8 atoms, 672 k-points) to 24 s (16 atoms, 140 k-points, spin-polarised, light settings) on 16 vCPUs (AMD EPYC), summing to 2.1 min.", "Our DFT code, r²SCAN relaxation (8 atoms, 288 k-points, 6 steps): 15 s on 16 vCPUs (AMD EPYC).", "Our DFT code, r²SCAN single point with band energies (8 atoms, 350 k-points, bands at 476 k-points): 23 s on 16 vCPUs (AMD EPYC).", "Our DFT code, r²SCAN single point with density of states (8 atoms, 160 k-points, 1,280-point k-mesh for the density of states): 19 s on 16 vCPUs (AMD EPYC).", "Our DFT code, r²SCAN+SOC single point with density of states (8 atoms, 160 k-points, 1,280-point k-mesh for the density of states): 54 s on 16 vCPUs (AMD EPYC).", "Together these used 74 vCPU-minutes."]}}